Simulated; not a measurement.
{"material": "amorphous Si₆₂Na₂₅Al₁₃ oxide", "family": "silicate glasses and oxynitrides", "design": {"base": "Si", "second": "Al", "second_percent": 13, "third": "Na", "third_percent": 25, "fourth": null, "fourth_percent": 0, "nitrogen": 0}, "nominal_atomic_percent": {"Al": 5.08, "Na": 9.77, "O": 60.94, "Si": 24.22}, "method": "One cell of this glass, which learned potentials quenched from the melt and DFT then relaxed. One cell's values scatter about the glass's. Springs kept the hot anions from pairing. So fast a quench leaves more disorder than a real glass has, and the composition may really crystallise or unmix. VASP then calculated the cells in r²SCAN+rVV10 at one k-point, without spin. A cell counts as relaxed if no force is over 0.15 eV/Å. A learned potential proposes how the ions follow a strain or a field, and directions in which it slides are pinned. That can leave one cell's modulus a fifth too high. The moduli are Voigt's averages, an upper bound. Neighbours are counted within 1.32 times the cation's usual distance to its three nearest anions, and their means are over the cations. The mean bond length averages each kind of bond's median. The formation energy is from the elements' crystals and molecules, whose runs had their own cutoff and k-meshes, with no correction. The electrons' responses are plain r²SCAN's. The spectrum is of independent electrons on a finer mesh, with the empty bands raised by HSE06's shift. Tauc's line is fitted where α is 30,000 to 200,000 per cm, and no gap is given where it ends well below the cells' lowest transitions. The index is at 633 nm, from ε∞ in a finite field, with that spectrum's dispersion.", "check_against_measurements": {"summary": "Against measurements on dense films and bulk glasses of oxides and oxynitrides, this method's mean error, and its root-mean-square error in a change, were: density 1% low and 5% (45 cases); Young's modulus 18% low and 21% (29 cases); index 1% high and 3% (34 cases); dielectric constant κ 3% low and 37% (76 cases); Tauc gap 13% low and 23% (31 cases, and 1 with no value). Over amorphous materials of all sorts, they were 1% high and 2% for 50 bond lengths, and 1% high and 13% for 53 coordination numbers. No formation energy or thermal conductivity was compared.", "properties": {"density": {"bar": "met", "least_change_taken_as_resolved": "12%"}, "Young's modulus": {"bar": "missed, with an error in a change of 21% (23% among films), against a bar of 11% and 64% for predicting no change", "least_change_taken_as_resolved": "26%"}, "refractive index": {"bar": "missed, with an error in a change of 4.1% among films, against a bar of 3.5% and 19% for predicting no change", "least_change_taken_as_resolved": "7%"}, "dielectric constant κ": {"bar": "missed, with an error in a change of 37% (45% among films), against a bar of 15% and 90% for predicting no change", "least_change_taken_as_resolved": "57%"}, "Tauc gap": {"bar": "missed, with an error in a change of 23%, against a bar of 9% and 39% for predicting no change", "least_change_taken_as_resolved": "26%"}, "mean bond length": {"bar": "missed, with an error in a change of 2.7% among films, against a bar of 2% and 22% for predicting no change", "least_change_taken_as_resolved": "4%"}, "mean coordination number": {"bar": "missed, with an error in a change of 13% (15% among films), against a bar of 10% and 69% for predicting no change", "least_change_taken_as_resolved": "17%"}}}, "atoms_in_the_cell": {"Al": 5, "Na": 9, "O": 60, "Si": 24}, "density_g_per_cm3": 2.27, "youngs_modulus_gpa": 53.633, "mean_coordination": 4.184, "mean_bond_length_angstrom": 1.857, "formation_energy_ev_per_atom": -2.896, "bulk_modulus_gpa": 30.18, "shear_modulus_gpa": 22.276, "failures": [], "structure_from_the_learned_potential": {"cubic_cell_side_angstrom": 11.34, "positions_angstrom": {"Al": [[10.881, 0.254, 3.636], [10.984, 6.807, 8.758], [9.647, 1.735, 6.304], [11.116, 1.844, 10.818], [1.963, 4.516, 4.296]], "Na": [[2.944, 8.118, 7.39], [4.464, 5.098, 6.212], [9.824, 2.994, 1.952], [7.936, 0.992, 4.097], [4.369, 10.84, 9.749], [7.905, 1.308, 9.065], [6.099, 3.567, 2.682], [1.824, 3.946, 9.769], [10.683, 9.699, 6.054]], "O": [[9.896, 0.861, 0.228], [1.12, 3.95, 7.498], [7.87, 1.883, 6.275], [10.214, 3.375, 6.212], [9.371, 5.598, 4.56], [7.065, 5.558, 3.386], [2.754, 9.696, 9.064], [5.623, 9.975, 5.205], [4.738, 7.881, 3.958], [0.499, 5.181, 5.2], [1.831, 3.77, 2.759], [0.94, 2.608, 0.547], [7.503, 0.029, 0.973], [11.273, 6.279, 2.94], [5.527, 1.064, 8.63], [3.678, 6.899, 1.785], [7.275, 8.162, 3.852], [0.264, 1.647, 2.876], [10.511, 5.8, 7.405], [10.975, 7.666, 0.704], [2.904, 9.676, 5.763], [0.025, 5.507, 9.926], [3.998, 6.375, 8.006], [5.511, 2.992, 6.76], [10.021, 1.034, 7.865], [3.274, 2.43, 7.85], [8.24, 3.264, 3.53], [8.875, 7.06, 2.099], [9.975, 0.597, 5.061], [6.303, 7.209, 1.525], [4.408, 2.507, 0.249], [0.747, 1.308, 9.489], [6.629, 3.617, 10.562], [3.492, 10.845, 3.837], [0.381, 9.581, 10.444], [7.7, 3.594, 8.205], [5.552, 1.307, 2.352], [3.06, 5.896, 4.205], [9.575, 11.034, 2.566], [4.738, 6.931, 10.683], [7.266, 4.48, 5.711], [0.445, 10.444, 7.961], [10.901, 7.777, 5.178], [4.334, 0.673, 6.232], [9.297, 9.629, 0.226], [2.787, 1.415, 1.979], [10.09, 3.187, 10.4], [4.187, 4.528, 9.92], [5.987, 9.97, 2.635], [10.138, 5.103, 0.895], [6.338, 5.725, 9.003], [0.776, 10.449, 4.101], [1.094, 1.404, 6.828], [0.935, 7.916, 8.403], [9.866, 7.857, 9.63], [8.672, 5.28, 10.063], [2.269, 8.393, 3.449], [2.57, 3.339, 5.452], [4.748, 11.248, 0.64], [5.181, 4.889, 0.985]], "Si": [[4.214, 1.326, 1.325], [6.069, 11.202, 1.643], [1.218, 9.404, 9.029], [4.15, 10.708, 5.353], [3.378, 7.221, 3.349], [4.712, 1.718, 7.465], [10.127, 4.762, 10.614], [4.751, 6.002, 9.306], [7.126, 3.222, 6.721], [9.157, 11.026, 1.019], [11.162, 4.561, 6.676], [8.114, 4.638, 4.316], [4.97, 6.533, 0.894], [5.103, 3.845, 11.062], [2.027, 2.734, 6.847], [7.411, 6.994, 2.709], [2.21, 9.82, 4.213], [10.348, 6.544, 1.645], [10.435, 8.684, 10.876], [7.383, 4.587, 9.443], [10.797, 6.4, 4.512], [5.897, 8.996, 3.929], [0.253, 0.706, 8.088], [1.436, 2.382, 2.061]]}}, "structure_relaxed_by_dft": {"cubic_cell_side_angstrom": 11.306, "positions_angstrom": {"Al": [[10.771, 0.111, 3.559], [11.012, 6.741, 8.706], [9.488, 1.691, 6.22], [11.038, 1.814, 10.853], [1.898, 4.508, 4.304]], "Na": [[3.045, 8.068, 7.393], [4.54, 5.138, 5.998], [10.502, 3.208, 3.767], [7.589, 1.256, 4.005], [4.313, 10.864, 9.816], [7.774, 1.187, 8.854], [8.466, 3.028, 1.079], [1.932, 3.831, 9.747], [10.514, 9.651, 6.095]], "O": [[9.738, 0.888, 0.268], [1.044, 3.896, 7.496], [7.73, 1.891, 6.26], [10.157, 3.302, 6.131], [9.27, 5.527, 4.515], [6.977, 5.617, 3.265], [2.781, 9.694, 8.973], [5.536, 9.974, 5.208], [4.678, 7.796, 4.054], [0.407, 5.143, 5.192], [1.395, 3.743, 2.852], [1.048, 2.483, 0.498], [7.434, 11.198, 1.013], [11.179, 6.345, 2.971], [5.473, 1.09, 8.65], [3.636, 6.985, 1.777], [7.215, 8.178, 3.846], [0.315, 1.408, 2.779], [10.406, 5.716, 7.42], [10.948, 7.692, 0.695], [2.856, 9.647, 5.832], [0.129, 5.463, 9.9], [4.028, 6.258, 7.913], [5.406, 3.044, 6.809], [9.891, 0.887, 7.71], [3.176, 2.406, 7.884], [8.301, 3.306, 3.371], [8.813, 7.136, 2.053], [9.784, 0.754, 4.824], [6.245, 7.345, 1.453], [4.574, 2.545, 0.335], [0.569, 1.276, 9.435], [6.756, 3.689, 10.602], [3.337, 10.851, 3.894], [0.428, 9.537, 10.369], [7.656, 3.667, 8.127], [5.64, 1.232, 2.476], [2.989, 5.847, 4.146], [9.602, 10.711, 2.469], [4.628, 6.956, 10.599], [7.122, 4.432, 5.563], [0.418, 10.361, 7.9], [10.747, 7.726, 5.281], [4.273, 0.715, 6.245], [9.241, 9.607, 0.032], [2.921, 1.683, 2.165], [10.041, 3.196, 10.485], [4.289, 4.473, 9.887], [5.764, 9.843, 2.621], [10.092, 5.152, 0.9], [6.372, 5.8, 9.039], [0.642, 10.347, 4.279], [1.029, 1.364, 6.789], [1.001, 7.845, 8.345], [9.895, 7.799, 9.542], [8.757, 5.31, 9.958], [2.205, 8.367, 3.519], [2.481, 3.302, 5.435], [4.664, 11.295, 0.712], [5.185, 5.003, 0.98]], "Si": [[4.315, 1.445, 1.47], [5.989, 11.094, 1.686], [1.252, 9.352, 8.947], [4.065, 10.708, 5.379], [3.324, 7.209, 3.353], [4.637, 1.744, 7.495], [10.167, 4.783, 10.602], [4.751, 5.97, 9.26], [7.012, 3.263, 6.677], [9.087, 10.903, 0.973], [11.069, 4.505, 6.667], [7.951, 4.647, 4.151], [4.917, 6.613, 0.858], [5.204, 3.903, 11.104], [1.964, 2.695, 6.837], [7.335, 7.061, 2.639], [2.11, 9.775, 4.314], [10.285, 6.596, 1.647], [10.433, 8.654, 10.779], [7.424, 4.649, 9.401], [10.658, 6.393, 4.53], [5.803, 8.948, 3.966], [0.169, 0.648, 8.021], [1.41, 2.332, 2.06]]}}, "run_times": ["melt and quench on the learned potential PET-MAD-S 1.6 (with VASP's single points, to correct its pressure), 6 runs (97 to 104 atoms): 5,758 to 8,259 s each on 4 vCPUs (AMD EPYC).", "r²SCAN+rVV10 relaxation in VASP, 6 runs (97 to 104 atoms): 707 to 5,984 s each on 16 vCPUs (AMD EPYC, Intel Xeon).", "r²SCAN response to a field in VASP, 4 runs (98 to 104 atoms): 1,152 to 1,561 s each on 16 vCPUs (AMD EPYC).", "r²SCAN+rVV10 force constants in VASP, 4 runs (98 to 104 atoms): 1,080 to 1,692 s each on 16 vCPUs (AMD EPYC).", "r²SCAN+rVV10 elastic constants in VASP, 6 runs (97 to 104 atoms): 1,643 to 2,163 s each on 16 vCPUs (AMD EPYC, Intel Xeon).", "HSE06 levels in VASP, 4 runs (98 to 104 atoms): 97 to 210 s each on 16 vCPUs (AMD EPYC, Intel Xeon).", "r²SCAN optical spectrum in VASP, 4 runs (98 to 104 atoms): 419 to 712 s each on 16 vCPUs (AMD EPYC, Intel Xeon).", "r²SCAN response to a field in VASP (again, by damped steps, as the Born charges had missed their sum rule), 2 runs (98 to 102 atoms): 1,530 to 2,074 s each on 16 vCPUs (AMD EPYC)."]}